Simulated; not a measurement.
{"formula": "AgIO3", "space_group": "Pbca", "property": "the band gap in LAK, TASK, mTASK or HLE17, semilocal stand-ins for a hybrid", "method": {"name": "a meta-GGA made for gaps, starting from the crystal as relaxed in r²SCAN+rVV10", "program": "VASP 6.6.1", "settings": {"functional": "LAK"}, "run_in": "LAK", "in_general": "Each meta-GGA is self-consistent on the ground state's structure and magnetic order, without spin–orbit coupling. Against measured gaps, our mean signed errors for s–p semiconductors and for insulators over 4.5 eV were: TASK +0.1 and −0.5 eV, mTASK +0.4 and +0.5, LAK −0.2 and −2.4, HLE17 −0.3 and −1.7, and r²SCAN −0.6 and −2.5. All were low for oxides with empty d shells, and TASK averaged −0.7 in oxides and fluorides. VASP gives the levels, and our own scripts find the band edges. Any check in GPAW calls Libxc through a wrapper of our own for LAK and HLE17, and makes some of its PAW files afresh."}, "structure": {"cell": {"a": 5.367, "b": 7.411, "c": 15.127}, "sites": [["Ag", "8c", 0.2399, 0.1543, 0.2109], ["I", "8c", 0.2243, 0.5969, 0.9189], ["O", "8c", 0.0133, 0.7099, 0.4137], ["O", "8c", 0.0164, 0.5778, 0.0878], ["O", "8c", 0.1719, 0.0968, 0.8037]], "relaxed_in": "r²SCAN+rVV10", "starting_structure": "a calculated one from the Materials Project"}, "values": {"band_gap_in_LAK_in_eV": 2.88, "excess_of_the_least_direct_gap_over_the_band_gap_in_LAK_in_eV": 0.03}, "notes_on_the_results": {"notes": ["Band gap in LAK, by VASP, on the structure that r²SCAN+rVV10 gave: 2.88 eV, indirect, from a point near k = (0, 0.27, 0) to Γ. At their nearest, the two edges' k-points lie 0.23 Å⁻¹ apart. The least direct gap is 2.91 eV, at Γ. Here k is in the reciprocal axes of the conventional cell.", "Band gap in r²SCAN+rVV10 itself, by our DFT code in the ground state: 2.68 eV, indirect, from a point near k = (0, 0.27, 0) to Γ."]}, "run_times": {"this_calculation": ["VASP, LAK ground state and band-edge search (40 atoms, 18 k-points): 30 min on 16 vCPUs (Intel Xeon)."]}}